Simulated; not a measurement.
{"series": "surface segregation, as the strain changes (dopant: Si; crystal: Ge; face: (001)-2×1; cover: none; in a cell of four dimers)", "what_changes": "the strain", "about": "These values are gathered from the members' own records, and the series may have further members that aren't given here. A pair of members is compared in the methods that have both. The methods disagree on it if two put it in opposite orders, each by more than any stated margin, and it's otherwise too close to tell if one is within that margin. Signs are counted likewise. A percentage is null where the mean size is within the margin. Agreement between methods doesn't show that they're right.", "quantities": [{"quantity": "the segregation energy from a deep layer to the lowest site in the outermost layer of the atoms that it replaces, with any cover left in place, in eV", "methods_and_checks": ["Plane-wave PAW DFT on slabs in the DFT code, with no zero-point terms. The structures were relaxed with r²SCAN+rVV10, and any other method is a single point on those. This sort of step missed our check against measurements. Against 6 measured segregation enthalpies on Si(001) and Ge(001), r²SCAN+rVV10 was off by 0.29 eV on average (53% of their mean size), and too low in 4. On the same structures the error was 0.30 eV (53%) in HSE06-D3(BJ), 0.26 eV (47%) in rev-vdW-DF2, 0.28 eV (51%) in RPBE. Of 9 differences over 0.3 eV between those cases, r²SCAN+rVV10 had the right sign in 8, and was off by 0.39 eV (72%) on average. The references are all one laboratory's, from growth that may not have reached equilibrium, and no compound was checked. RPBE has no dispersion term, so can put a state that dispersion binds, as it does a large adsorbed molecule, far too high. The methods' agreement is therefore also counted without it. "], "members": [{"member": "strained by −3.0% in its plane", "r²SCAN+rVV10": 0.23, "HSE06-D3(BJ)": 0.28, "rev-vdW-DF2": 0.22, "RPBE": 0.23}, {"member": "none", "r²SCAN+rVV10": 0.23, "HSE06-D3(BJ)": 0.22, "rev-vdW-DF2": 0.25, "RPBE": 0.26}], "agreement": {"margin": 0.03, "all methods but RPBE": {"on_each_member's_sign": {"agree": 2, "disagree": 0}, "on_each_pair's_order": {"agree": 0, "disagree": 0, "too_close_to_tell": 1}}, "all methods": {"on_each_member's_sign": {"agree": 2, "disagree": 0}, "on_each_pair's_order": {"agree": 0, "disagree": 0, "too_close_to_tell": 1}}, "HSE06-D3(BJ) against r²SCAN+rVV10": {"on_each_member's_sign": {"agree": 2, "disagree": 0}, "on_each_pair's_order": {"agree": 0, "disagree": 0, "too_close_to_tell": 1}, "mean_difference": 0.02, "mean_absolute_difference_as_percent_of_the_mean_size": 13.0, "mean_absolute_difference_in_changes_between_members_as_percent_of_their_mean_size": null}, "rev-vdW-DF2 against r²SCAN+rVV10": {"on_each_member's_sign": {"agree": 2, "disagree": 0}, "on_each_pair's_order": {"agree": 0, "disagree": 0, "too_close_to_tell": 1}, "mean_difference": 0.005, "mean_absolute_difference_as_percent_of_the_mean_size": 6.5, "mean_absolute_difference_in_changes_between_members_as_percent_of_their_mean_size": null}, "RPBE against r²SCAN+rVV10": {"on_each_member's_sign": {"agree": 2, "disagree": 0}, "on_each_pair's_order": {"agree": 0, "disagree": 0, "too_close_to_tell": 1}, "mean_difference": 0.015, "mean_absolute_difference_as_percent_of_the_mean_size": 6.5, "mean_absolute_difference_in_changes_between_members_as_percent_of_their_mean_size": null}}}, {"quantity": "the segregation energy from a deep layer to the lowest site in the second outermost layer of the atoms that it replaces, with any cover left in place, in eV", "methods_and_checks": ["Plane-wave PAW DFT on slabs in the DFT code, with no zero-point terms. The structures were relaxed with r²SCAN+rVV10, and any other method is a single point on those. This sort of step missed our check against measurements. Against 6 measured segregation enthalpies on Si(001) and Ge(001), r²SCAN+rVV10 was off by 0.29 eV on average (53% of their mean size), and too low in 4. On the same structures the error was 0.30 eV (53%) in HSE06-D3(BJ), 0.26 eV (47%) in rev-vdW-DF2, 0.28 eV (51%) in RPBE. Of 9 differences over 0.3 eV between those cases, r²SCAN+rVV10 had the right sign in 8, and was off by 0.39 eV (72%) on average. The references are all one laboratory's, from growth that may not have reached equilibrium, and no compound was checked. RPBE has no dispersion term, so can put a state that dispersion binds, as it does a large adsorbed molecule, far too high. The methods' agreement is therefore also counted without it. "], "members": [{"member": "strained by −3.0% in its plane", "r²SCAN+rVV10": 0.03, "HSE06-D3(BJ)": 0.06, "rev-vdW-DF2": 0.03, "RPBE": 0.02}, {"member": "none", "r²SCAN+rVV10": 0.05, "HSE06-D3(BJ)": 0.06, "rev-vdW-DF2": 0.07, "RPBE": 0.06}], "agreement": {"margin": 0.03, "all methods but RPBE": {"on_each_member's_sign": {"agree": 1, "disagree": 0, "too_close_to_tell": 1}, "on_each_pair's_order": {"agree": 0, "disagree": 0, "too_close_to_tell": 1}}, "all methods": {"on_each_member's_sign": {"agree": 1, "disagree": 0, "too_close_to_tell": 1}, "on_each_pair's_order": {"agree": 0, "disagree": 0, "too_close_to_tell": 1}}, "HSE06-D3(BJ) against r²SCAN+rVV10": {"on_each_member's_sign": {"agree": 1, "disagree": 0, "too_close_to_tell": 1}, "on_each_pair's_order": {"agree": 0, "disagree": 0, "too_close_to_tell": 1}, "mean_difference": 0.02, "mean_absolute_difference_as_percent_of_the_mean_size": 50.0, "mean_absolute_difference_in_changes_between_members_as_percent_of_their_mean_size": null}, "rev-vdW-DF2 against r²SCAN+rVV10": {"on_each_member's_sign": {"agree": 1, "disagree": 0, "too_close_to_tell": 1}, "on_each_pair's_order": {"agree": 0, "disagree": 0, "too_close_to_tell": 1}, "mean_difference": 0.01, "mean_absolute_difference_as_percent_of_the_mean_size": 25.0, "mean_absolute_difference_in_changes_between_members_as_percent_of_their_mean_size": null}, "RPBE against r²SCAN+rVV10": {"on_each_member's_sign": {"agree": 1, "disagree": 0, "too_close_to_tell": 1}, "on_each_pair's_order": {"agree": 0, "disagree": 0, "too_close_to_tell": 1}, "mean_difference": 0.0, "mean_absolute_difference_as_percent_of_the_mean_size": 25.0, "mean_absolute_difference_in_changes_between_members_as_percent_of_their_mean_size": null}}}]}